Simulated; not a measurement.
{"formula": "C28H20Fe2N4O20Sr", "space_group": "P-1", "property": "refractive index and optical absorption", "method": {"name": "r²SCAN+rVV10 by independent particles, moved to HSE06's gap, without excitons, local fields, phonons or spin–orbit coupling", "program": "dft", "known_error": "We have no test on magnets, and in our tests on 54 other crystals with direct gaps over 1.2 eV, it missed the refractive index measured below the gap by 3% on average."}, "notes": ["In a magnet one shift for all transitions is crude, and those within an ion's own shell, which colour many such crystals, are missing.", "The onsets share the error of HSE06's gap. In our tests on 44 magnetic insulators of 3d metals, HSE06 missed the measured gap, mostly an edge of absorption, by 0.7 eV on average, and was usually too wide.", "Coordinates of k are in the reciprocal axes of the conventional cell.", "The remaining notes are on the crystal's structure and ground state.", "Without a U, the gap in r²SCAN+rVV10 of a compound with moments on an open d shell can be several times too narrow.", "r²SCAN+rVV10 can choose the wrong magnetic order, or give one to a crystal that really has none."], "values": {"refractive_index_at_long_wavelengths": 1.73, "electronic_permittivity": 3.0, "refractive_index_at_589_nm": 1.77, "refractive_index_at_589_nm_by_polarisation": {"at 34° from b": 1.68, "at 39° from a": 1.74, "at 58° from b": 1.88}, "birefringence_at_long_wavelengths": 0.19, "birefringence_at_589_nm": 0.203, "abbe_number": 27, "onset_of_direct_absorption_at_1_per_μm_eV": 3.62, "onset_above_band_gap_eV": 0.12, "onset_of_direct_absorption_at_10_per_μm_eV": 4.84, "direct_absorption_at_589_nm_per_μm": 0, "efficiency_of_an_ideal_solar_cell_0.5_μm_thick_by_direct_absorption_percent": 0.5}, "structure": {"cell": {"a": 8.012, "b": 9.541, "c": 11.623, "alpha": 104.52, "beta": 98.14, "gamma": 112.2}, "sites": [["Sr", "1a", 0, 0, 0], ["Fe", "2i", 0.464, 0.771, 0.2284], ["C", "2i", 0.1145, 0.4184, 0.8061], ["C", "2i", 0.1994, 0.3191, 0.7668], ["C", "2i", 0.2242, 0.5765, 0.8792], ["C", "2i", 0.2668, 0.9913, 0.2718], ["C", "2i", 0.2781, 0.0188, 0.5389], ["C", "2i", 0.3012, 0.4324, 0.1012], ["C", "2i", 0.2961, 0.6308, 0.5469], ["C", "2i", 0.3053, 0.6243, 0.4273], ["C", "2i", 0.4215, 0.1241, 0.3788], ["C", "2i", 0.4186, 0.6339, 0.9081], ["C", "2i", 0.4237, 0.1382, 0.5008], ["C", "2i", 0.4322, 0.7585, 0.6445], ["C", "2i", 0.4587, 0.1931, 0.0183], ["C", "2i", 0.4936, 0.5271, 0.8666], ["O", "2i", 0.079, 0.2524, 0.4004], ["O", "2i", 0.1362, 0.8558, 0.8403], ["O", "2i", 0.1343, 0.017, 0.2296], ["O", "2i", 0.1437, 0.9038, 0.4608], ["O", "2i", 0.1848, 0.2964, 0.0363], ["O", "2i", 0.2618, 0.5507, 0.1439], ["O", "2i", 0.2843, 0.8633, 0.2269], ["O", "2i", 0.3073, 0.0467, 0.6558], ["O", "2i", 0.3722, 0.1017, 0.0697], ["O", "2i", 0.4534, 0.1481, 0.9038], ["N", "2i", 0.3844, 0.373, 0.7983], ["N", "2i", 0.441, 0.7392, 0.405], ["H", "2i", 0.036, 0.6305, 0.2166], ["H", "2i", 0.0019, 0.2002, 0.4491], ["H", "2i", 0.0736, 0.8115, 0.752], ["H", "2i", 0.1117, 0.1708, 0.3537], ["H", "2i", 0.1184, 0.1939, 0.712], ["H", "2i", 0.1611, 0.6557, 0.9126], ["H", "2i", 0.1837, 0.5353, 0.5616], ["H", "2i", 0.2024, 0.526, 0.3483], ["H", "2i", 0.2565, 0.9414, 0.8484], ["H", "2i", 0.4291, 0.7695, 0.7389]], "relaxed_in": "r²SCAN+rVV10", "starting_structure": "a measured one from the Crystallography Open Database"}, "ground_state": {"method": "r²SCAN+rVV10", "program": "dft", "energy_above_hull_meV_per_atom": 186, "magnetic_order": "antiferromagnetic"}, "notes_on_the_results": {"notes": ["Every transition is moved up by 1.74 eV, which makes the least direct gap 3.51 eV, as in HSE06. That is also its band gap, to within 0.02 eV.", "The transition across r²SCAN+rVV10's least direct gap, at the zone-boundary point k = (0.5, −0.5, 0.5), is forbidden or nearly so: its Kane energy 2|p|²/m is under 0.01 eV. The first transition at that point whose mean Kane energy is 1 eV or more lies 2.55 eV higher.", "Some polarisation reaches 1 per μm at 3.51 eV, and each has done so by 4.14 eV. But they don't all reach it at once until 4.34 eV.", "Up to 11 eV, the mean ε₂, smoothed by 0.1 eV, has peaks of 3.8 at 6.5 eV, 1.5 at 8.7 eV and 1.4 at 9.8 eV."]}, "run_times": {"this_property": ["HSE06 single point with band energies (75 atoms, 12 k-points, bands at 6 k-points, spin-polarised): 1.8 min on 32 vCPUs (AMD EPYC).", "r²SCAN+rVV10 single point with independent-particle optics (75 atoms, 60 k-points, 356 bands, k·p interpolation between the k-points, spin-polarised): 6.6 min on 16 vCPUs (AMD EPYC).", "r²SCAN+rVV10 single point with independent-particle optics (75 atoms, 60 k-points, 1 k-point for the optics, 113 empty bands, spin-polarised): 20 min on 32 vCPUs (AMD EPYC).", "Together these used 14 vCPU-hours."]}}